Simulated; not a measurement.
{"formula": "AgBi2Se4", "space_group": "C2/m", "property": "optical response and colour of a metal", "method": {"name": "r²SCAN+rVV10", "program": "dft", "known_error": "In our tests on 21 metals, its reflectance near 633 nm missed the measured one by 4 percentage points in the median, but by 19 to 28 in copper, TiN and AuAl₂, and in an earlier test by 38 in VN."}, "notes": ["The spectrum is that of independent particles, without local fields or spin–orbit coupling. The free electrons' damping isn't calculated, but taken as 0.1 eV. The transitions between bands are smeared by 0.1 eV, and their lifetimes, which would smooth peaks and dips, are left out.", "A reflectance is a flat surface's at normal incidence, and the colour is that of its mirror reflection in daylight. They and ε are means over polarisations. The film is free-standing and has that mean ε, and the sunlight is AM1.5G. The sphere is far smaller than the wavelength, and a value for a range is a mean over photon energy.", "The lowest plasmon is taken as the first energy at which ε₁ rises through zero with an ε₂ under 2, or under 5 if that zero is sharp. The strongest peak of energy loss can lie far higher. Over 8 eV ε₁ often grazes zero, so the plasmon can be many eV wide, and another zero could have counted. Its energy hasn't been tested against measurement."], "values": {"unscreened_plasma_energy_of_free_electrons_eV": 2.67, "least_unscreened_plasma_energy_over_polarisations_eV": 1.91, "polarisation_of_plasmon_and_onset": "in the direction in which the crystal conducts best", "lowest_plasmon_eV": 15.69, "interband_onset_eV": null, "reflectance_percent": {"450 nm": 45, "550 nm": 39, "633 nm": 35, "650 nm": 34}, "permittivity_at_633_nm": {"ε1": 12, "ε2": 6.6}, "interband_ε2": {"0.5 eV": 21, "0.75 eV": 11, "1 eV": 7.3, "1.25 eV": 5.4, "1.5 eV": 6.6, "2 eV": 6.5, "3 eV": 19, "5 eV": 6.9}, "colour_CIELAB": {"L*": 69, "a*": -2, "b*": -8, "C*": 8}, "sunlight_absorbed_by_an_opaque_piece_percent": 61, "daylight_through_a_10_nm_film_percent": 38, "width_of_hyperbolic_range_eV": 0.0, "absorption_of_a_small_sphere_in_water_um2_per_um3": {"400 to 700 nm": 6.5, "700 to 1350 nm": 5.6}, "mean_interband_ε2_from_800_to_2500_nm": 9.0}, "structure": {"cell": {"a": 14.547, "b": 4.01, "c": 7.127, "beta": 113.4}, "sites": [["Ag", "2a", 0, 0, 0], ["Bi", "4i", 0.2655, 0, 0.2731], ["Se", "4i", 0.1175, 0, 0.4623], ["Se", "4i", 0.3843, 0, 0.0252]], "relaxed_in": "r²SCAN+rVV10", "starting_structure": "a calculated one from the Alexandria database"}, "ground_state": {"method": "r²SCAN+rVV10", "program": "dft", "energy_above_hull_meV_per_atom": 71, "magnetic_order": "none"}, "notes_on_the_results": {"notes": ["The free electrons' plasma energy is 2.67 eV (3.4 at 26° from a, 2.5 along b and 1.9 at 50° from c). The plasmon is given for light polarised in the direction in which the crystal conducts best. That polarisation's ε₁ first rises through zero at 0.81 eV, but with an ε₂ of 10 that is too damped to count as a plasmon. The lowest zero that is sharp, or has little loss, is the plasmon at 15.69 eV.", "Up to 8 eV, the mean ε₂ of the transitions between bands has a local peak of 22 at 3.2 eV. For light polarised in the direction in which the crystal conducts best, the ε₂ of the transitions between bands is already over 1 at 0.3 eV, the lowest energy that is looked at, so no onset is given. A clear window, in which it stays under 1 just above the plasmon, is looked for only where the plasmon lies under 5 eV.", "At 633 nm, depending on the polarisation, the reflectance runs from 33 to 38%, a contrast of 5 points.", "Between 0.5 and 5 eV, a small sphere of it in water absorbs with its most prominent peak at 1.00 eV, where its cross-section for each volume is 7.7 μm² per μm³ and ε is −1.3 + 9.4i for the polarisation that absorbs most. By 5 eV that cross-section has risen further, to 73. The sphere's plasmon needs ε₁ near −3.5 and a small ε₂.", "From 6.74 eV to 8 eV, the highest that is looked at, ε₁ is negative for one polarisation and positive for another, and that is the widest of several such stretches. But to count as hyperbolic it has to be larger in size than ε₂ in both, and no such range is 0.05 eV wide. Within that stretch it comes nearest at 7.30 eV, where ε is −0.42 + 2.0i perpendicular to the bc plane and 0.83 + 4.2i along b."]}, "run_times": {"this_property": ["r²SCAN+rVV10 single point with independent-particle optics (7 atoms, 384 k-points, 110 bands, k·p interpolation between the k-points): 41 s on 16 vCPUs (AMD EPYC)."]}}